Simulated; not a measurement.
{"formula": "La4GaSnO", "space_group": "Cmcm", "property": "orbital make-up of the electronic states", "method": {"name": "r²SCAN, with Löwdin's projections of the states", "program": "our DFT code", "known_error": "In our tests on 61 crystals, our DFT code and VASP agreed within 0.05 eV on a centre and 1 point on a share nine times in ten, but another choice of orbitals often changes a share by 10 to 60% of itself, and typically moves a centre by 0.1 eV, or by 0.3 for an early metal's d and 0.7 for a metal's p."}, "notes": ["Our DFT code projects the states on free atoms' orbitals, made orthogonal by Löwdin's method, and our own script averages over energy, so counts and shares are approximate.", "A shell's centre is the mean energy of the middle 80% of its filled states, over all its element's atoms, and its marks are the means around their 10% and 90% points. Its count includes its share of the bonds, so a formally empty shell has one too.", "What a shell has below the lowest energy that is counted, as in the 2s bands of N, O and F, is left out, so its count can be short.", "Energies are from the Fermi level, and states are counted down to −12 eV, or −17 for Ga 4s and Sn 5s. A shell may have gaps between its marks, so its centre is a mean and needn't be a level. Weight in a distant band can pull a mark far out, and the centre too.", "Densities of states are of both spins, and are converged to about 5%, except beside narrow peaks and in dips. Those at the Fermi level are averaged over about 0.1 eV, so beside a steep edge they take in its tail.", "The rest of the states lies in shells that aren't named, such as most elements' outer s, or in no orbital, as between the atoms. Most metals' empty p shells aren't projected on, so their neighbours' counts and shares take in part of that weight.", "The d shell of La is wide enough to take in part of the neighbours' states, so its weight in the filled states and at the Fermi level can be too high.", "The f shell of La is empty in the free atom, so its count is mixed in from other states, and its weight in the filled states and at the Fermi level depends much on the projection.", "These states are calculated without spin–orbit coupling, which would split Sn 5p."], "values": {"filled_shells": {"La 5d": {"electrons_per_atom": 1.9, "centre_eV": -2.05, "lower_mark_eV": -6.1, "upper_mark_eV": -0.4}, "La 4f": {"electrons_per_atom": 0.2, "centre_eV": -2.07, "lower_mark_eV": -5.6, "upper_mark_eV": -0.2}, "Ga 4s": {"electrons_per_atom": 1.2, "centre_eV": -5.78, "lower_mark_eV": -6.1, "upper_mark_eV": -5.2}, "Ga 4p": {"electrons_per_atom": 2.3, "centre_eV": -1.21, "lower_mark_eV": -2.2, "upper_mark_eV": -0.5}, "Sn 5s": {"electrons_per_atom": 1.4, "centre_eV": -7.11, "lower_mark_eV": -7.4, "upper_mark_eV": -6.4}, "Sn 5p": {"electrons_per_atom": 3.1, "centre_eV": -1.72, "lower_mark_eV": -2.5, "upper_mark_eV": -0.9}, "O 2p": {"electrons_per_atom": 4.7, "centre_eV": -5.4, "lower_mark_eV": -6.2, "upper_mark_eV": -4.5}}, "states_at_the_fermi_level_per_eV_per_atom": 0.72, "mean_states_per_eV_per_atom_in_ranges_from_the_fermi_level": {"−1.5 to 0 eV": 0.71, "−0.3 to 0 eV": 0.44, "0 to 0.3 eV": 1.27, "0 to 1.5 eV": 1.68}, "shares_at_the_fermi_level_percent": {"La 5d": 76, "La 4f": 8, "Ga 4p": 6, "Sn 5p": 3, "O 2p": 1, "the rest": 5}, "states_at_the_fermi_level_per_eV_per_atom_of_its_element": {"La 5d": 0.96, "La 4f": 0.1, "Ga 4s": 0.014, "Ga 4p": 0.32, "Sn 5s": 0.007, "Sn 5p": 0.16, "O 2p": 0.053}}, "structure": {"cell": {"a": 6.825, "b": 17.417, "c": 6.839}, "sites": [["La", "4c", 0, 0.0565, 0.25], ["La", "4c", 0, 0.4209, 0.25], ["La", "8d", 0.25, 0.25, 0], ["Ga", "4c", 0, 0.8806, 0.25], ["Sn", "4c", 0, 0.6102, 0.25], ["O", "4c", 0, 0.2739, 0.25]], "relaxed_in": "r²SCAN", "starting_structure": "a calculated one from the Alexandria database"}, "ground_state": {"method": "r²SCAN", "program": "our DFT code", "energy_above_hull_meV_per_atom": 52, "magnetic_order": "none"}, "notes_on_the_results": {"notes": ["Within 1.5 eV of the Fermi level the density of states, per eV and atom and averaged over about 0.1 eV, is highest (5.92) at the upper end of that range. Within 1.5 eV of the Fermi level it is lowest (0.20) at −0.35 eV."]}, "run_times": {"this_property": ["Our DFT code, r²SCAN single point with density of states, 2 runs (14 atoms, 1,210-point k-mesh for the density of states, spin-polarised): 2.3 min (180 k-points) and 3.2 min (648 k-points) on 16 vCPUs (AMD EPYC)."]}}